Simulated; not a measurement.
{"series": "HCOOH* → HCOO* + H* on Mo(110)", "what_changes": "the layer that covers the face", "about": "These values are gathered from the members' own records, and the series may have further members that aren't given here. A pair of members is compared in the methods that have both. The methods disagree on it if two put it in opposite orders, each by more than any stated margin, and it's otherwise too close to tell if one is within that margin. Signs are counted likewise. A percentage is null where the mean size is within the margin. Agreement between methods doesn't show that they're right.", "quantities": [{"quantity": "the top above the free molecule, in eV", "methods_and_checks": ["Plane-wave PAW DFT. rev-vdW-DF2 made the structures and vibrations, from starts that learned potentials proposed, and r²SCAN+rVV10, optB88-vdW and RPBE are single points on those structures. optB88-vdW is close kin to rev-vdW-DF2, so their agreement shows little. RPBE has no dispersion, so it binds large fragments too weakly, to the slab and to each other. A star marks what is adsorbed. Energies are electronic, with no zero-point energy unless they say so. PET-MAD ran with D3 dispersion. A covered cell keeps its whole layer, and no barrier to getting through that is counted. Against 15 barriers of small molecules on Ru, Rh, Ir and NiAl, derived from measurements (three are those of functionals that match molecular beams, one of them RPBE), the mean absolute error was 0.41 eV (46% of the mean size) in rev-vdW-DF2, 0.50 (55%) in r²SCAN+rVV10, 0.35 (39%) in optB88-vdW and 0.16 (18%) in RPBE. On average rev-vdW-DF2 put the 7 from the gas 0.56 eV (77%) too low, the 5 splittings on the surface 0.29 eV (31%) too low and the 3 recombinations 0.28 eV (22%) too high. In rev-vdW-DF2, 29 differences between them of over 0.2 eV (0.87 on average) were 58% off, and 86% had the right sign. So rev-vdW-DF2 missed our pass mark (0.2 eV and 25%, with differences under 50% off and 85% right in sign). RPBE met it. Trends between faces are barely tested. No measured case had a halogen, a precursor or a large ligand, or was on Mo or a silicide. That check is of clean faces. Among spectators only two values were checked, water's binding among O on Ru and CO's barrier to burning among O on Rh (with 0.44 of a layer, against the measured 0.5), and the mean absolute error was 0.18 eV (20% of the mean size) in rev-vdW-DF2, 0.33 (37%) in r²SCAN+rVV10, 0.18 (21%) in optB88-vdW and 0.27 (30%) in RPBE. These are too few for a pass."], "members": [{"member": "none", "rev-vdW-DF2": -1.09, "r²SCAN+rVV10": -1.32, "optB88-vdW": -1.04, "RPBE": -0.07}, {"member": "PhMe*, 2 in the cell, or 1.1 a nm² (PhMe is toluene, C7H8)", "note": "Its own record lists doubts.", "rev-vdW-DF2": -1.15, "r²SCAN+rVV10": -1.37, "optB88-vdW": -1.11, "RPBE": -0.01}, {"member": "(CH3)3CN*, 3 in the cell, or 1.7 a nm²", "note": "Its own record lists doubts.", "rev-vdW-DF2": -1.29, "r²SCAN+rVV10": -1.54, "optB88-vdW": -1.28, "RPBE": -0.17}, {"member": "C6H6*, 3 in the cell, or 1.7 a nm² (C6H6 is benzene, C6H6)", "note": "Its own record lists doubts.", "rev-vdW-DF2": -1.17, "r²SCAN+rVV10": -1.4, "optB88-vdW": -1.13, "RPBE": -0.01}, {"member": "PhEt*, 3 in the cell, or 1.7 a nm² (PhEt is ethylbenzene, C8H10)", "note": "Its own record lists doubts.", "rev-vdW-DF2": -1.14, "r²SCAN+rVV10": -1.4, "optB88-vdW": -1.11, "RPBE": 0.21}, {"member": "CH2CHCHCH2*, 2 in the cell, or 1.8 a nm²", "note": "Its own record lists doubts. ", "rev-vdW-DF2": -1.11, "r²SCAN+rVV10": -1.35, "optB88-vdW": -1.1, "RPBE": 0.01}, {"member": "(Cp)*, 4 in the cell, or 2.3 a nm² (Cp is cyclopentadienyl, C5H5)", "note": "Its own record lists doubts.", "rev-vdW-DF2": -1.16, "r²SCAN+rVV10": -1.43, "optB88-vdW": -1.12, "RPBE": 0.2}, {"member": "(EtCp)*, 4 in the cell, or 2.3 a nm² (EtCp is ethylcyclopentadienyl, C7H9)", "note": "Its own record lists doubts.", "rev-vdW-DF2": -1.08, "r²SCAN+rVV10": -1.29, "optB88-vdW": -1.09, "RPBE": 0.01}, {"member": "acac*, 4 in the cell, or 2.3 a nm² (acac is acetylacetonate, C5H7O2)", "note": "Its own record lists doubts. ", "rev-vdW-DF2": -0.83, "r²SCAN+rVV10": -1.26, "optB88-vdW": -0.62, "RPBE": 0.61}, {"member": "CH2CHCH2*, 3 in the cell, or 2.7 a nm²", "note": "Its own record lists doubts.", "rev-vdW-DF2": -1.12, "r²SCAN+rVV10": -1.33, "optB88-vdW": -1.13, "RPBE": 0.07}, {"member": "N(CH3)2*, 3 in the cell, or 2.7 a nm²", "note": "Its own record lists doubts.", "rev-vdW-DF2": -1.21, "r²SCAN+rVV10": -1.46, "optB88-vdW": -1.18, "RPBE": -0.06}, {"member": "(CH3)3CN*, 5 in the cell, or 2.9 a nm²", "note": "Its own record lists doubts.", "rev-vdW-DF2": -0.88, "r²SCAN+rVV10": -1.12, "optB88-vdW": -0.84, "RPBE": 0.54}, {"member": "PF3*, 4 in the cell, or 3.6 a nm²", "note": "Its own record lists doubts.", "rev-vdW-DF2": -1.14, "r²SCAN+rVV10": -1.3, "optB88-vdW": -1.1, "RPBE": -0.07}, {"member": "N(CH3)2*, 5 in the cell, or 4.5 a nm²", "note": "Its own record lists doubts. ", "rev-vdW-DF2": -0.54, "r²SCAN+rVV10": -0.68, "optB88-vdW": -0.64, "RPBE": 0.6}, {"member": "Br*, 6 in the cell, or 5.3 a nm²", "note": "Its own record lists doubts. ", "rev-vdW-DF2": -0.57, "r²SCAN+rVV10": -0.7, "optB88-vdW": -0.58, "RPBE": 0.36}, {"member": "Cl*, 6 in the cell, or 5.3 a nm²", "note": "Its own record lists doubts. ", "rev-vdW-DF2": -0.45, "r²SCAN+rVV10": -0.53, "optB88-vdW": -0.5, "RPBE": 0.38}, {"member": "I*, 6 in the cell, or 5.3 a nm²", "note": "Its own record lists doubts. ", "rev-vdW-DF2": -0.54, "r²SCAN+rVV10": -0.7, "optB88-vdW": -0.53, "RPBE": 0.45}, {"member": "O*, 7 in the cell, or 6.2 a nm²", "note": "Its own record lists doubts.", "rev-vdW-DF2": -0.67, "r²SCAN+rVV10": -0.84, "optB88-vdW": -0.69, "RPBE": 0.12}, {"member": "CO*, 8 in the cell, or 7.1 a nm²", "note": "Its own record lists doubts. ", "rev-vdW-DF2": -0.79, "r²SCAN+rVV10": -0.95, "optB88-vdW": -0.91, "RPBE": 0.24}, {"member": "F*, 8 in the cell, or 7.1 a nm²", "note": "Its own record lists doubts. ", "rev-vdW-DF2": -0.64, "r²SCAN+rVV10": -1.21, "optB88-vdW": -0.55, "RPBE": 0.79}, {"member": "Cl*, 10 in the cell, or 8.9 a nm²", "note": "Its own record lists doubts. ", "rev-vdW-DF2": 0.26, "r²SCAN+rVV10": 0.05, "optB88-vdW": 0.27, "RPBE": 1.46}, {"member": "CO*, 12 in the cell, or 10.7 a nm²", "note": "Its own record lists doubts.", "rev-vdW-DF2": 0.12, "r²SCAN+rVV10": -0.14, "optB88-vdW": 0.16, "RPBE": 1.68}, {"member": "F*, 12 in the cell, or 10.7 a nm²", "note": "Its own record lists doubts. ", "rev-vdW-DF2": -0.58, "r²SCAN+rVV10": -0.75, "optB88-vdW": -0.62}, {"member": "O*, 12 in the cell, or 10.7 a nm²", "note": "Its own record lists doubts. ", "r²SCAN+rVV10": -0.27, "optB88-vdW": -0.15, "RPBE": 0.9}]}]}